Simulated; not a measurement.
{"formula": "V3Zn4", "space_group": "P2_1/m", "property": "relaxed structure and formation energy", "method": {"name": "r²SCAN", "program": "dft", "known_error": "On magnetic metals in our tests, it missed measured formation enthalpies by 0.08 eV per atom and volumes by 2% on average. Its competing phases and elements may have used any of our builds. Put on one zero, their energies agreed within 0.13 meV per atom in nine of ten, but about one magnetic run in fifty ended in another state."}, "notes": ["In our tests the cohesive energies of 22 transition metals missed by 0.4 eV per atom on average, and a compound carries its elements' errors in proportion.", "The states at the Fermi level are averaged over about 0.1 eV.", "A label such as V1 counts that element's sites, in the structure's order.", "The formation energy is relative to bcc V and hcp Zn.", "Our list of phases has no other structure of this formula, so none was compared.", "r²SCAN can give a metal moments that are too large, or that the real one lacks, and can choose the wrong order."], "caution": "Some of these results are doubtful; see the notes after them.", "structure": {"cell": {"a": 6.572, "b": 4.102, "c": 7.626, "beta": 109.04}, "sites": [["V", "2e", -0.0001, 0.25, 0.2253], ["V", "2e", 0.1481, 0.25, 0.9614], ["V", "2e", 0.7389, 0.25, 0.8413], ["Zn", "2e", 0.2829, 0.25, 0.665], ["Zn", "2e", 0.4304, 0.25, 0.3941], ["Zn", "2e", 0.5732, 0.25, 0.1178], ["Zn", "2e", 0.8722, 0.25, 0.5424]], "relaxed_in": "r²SCAN", "before_relaxation": {"source": "a calculated one from the Open Quantum Materials Database", "space_group": "P2_1/m", "cell": {"a": 6.823, "b": 4.296, "c": 7.349, "beta": 114.98}, "sites": [["V", "2e", 0.0296, 0.25, 0.225], ["V", "2e", 0.1427, 0.25, 0.9642], ["V", "2e", 0.7577, 0.25, 0.8293], ["Zn", "2e", 0.3121, 0.25, 0.6724], ["Zn", "2e", 0.4649, 0.25, 0.3902], ["Zn", "2e", 0.595, 0.25, 0.0983], ["Zn", "2e", 0.9, 0.25, 0.5345]]}}, "values": {"formation_energy_eV_per_atom": -0.035, "energy_above_hull_meV_per_atom": 93, "cohesive_energy_eV_per_atom": 2.88, "band_gap_eV": 0.0, "states_at_fermi_level_per_eV_per_atom": 0.42, "unenhanced_sommerfeld_coefficient_mJ_per_K2_per_mol_of_atoms": 0.99, "density_g_per_cm3": 7.08, "volume_Å3_per_atom": 13.88, "magnetic_order": "ferrimagnetic", "kind_of_order_is_decided_in_this_method": false, "net_moment_μB_per_formula_unit": 0.07, "dimensions_of_bonding": 3, "is_polar": false, "nearest_neighbours_Å": {"V–V": 2.51, "Zn–Zn": 2.55}, "neighbours": {"V1": "6 V (3 at 2.51, 2 at 2.82 and 1 at 2.87 Å) and 7 Zn at 2.65 to 3.06 Å", "V2": "8 V (5 at 2.51, 1 at 2.54 and 2 at 3.01 Å) and 4 Zn (1 at 2.66, 1 at 2.68 and 2 at 2.94 Å)", "V3": "6 V at 2.51 to 2.87 Å and 7 Zn at 2.67 to 2.99 Å", "Zn1": "8 Zn at 2.55 to 2.92 Å and 4 V (1 at 2.68, 1 at 2.86 and 2 at 3.06 Å)", "Zn2": "9 Zn at 2.55 to 3.00 Å and 3 V (1 at 2.70 and 2 at 2.71 Å)", "Zn3": "5 Zn (1 at 2.57, 2 at 2.61 and 2 at 2.69 Å) and 7 V at 2.65 to 2.99 Å", "Zn4": "8 Zn at 2.55 to 3.00 Å and 4 V (2 at 2.66, 1 at 2.70 and 1 at 2.81 Å)"}, "lowest_mixture_of_other_formulas": [{"formula": "V2Zn3", "space_group": "I4/mmm", "share_of_atoms": 0.952, "formation_energy_eV_per_atom": -0.134, "structure_is_from": "Alexandria"}, {"formula": "V", "share_of_atoms": 0.048}], "energy_above_that_mixture_meV_per_atom": 93}, "notes_on_the_results": {"notes": ["DFT reaches this structure both by itself and after a learned potential has taken the relaxation's first steps. No distortion of lower symmetry was looked for, except any that an order of spins or orbitals brings, so the crystal may be unstable against one.", "The hull is built from a list of measured and predicted phases of these elements, in the same method. Most of those were relaxed by a learned potential and then loosely by DFT, which in a few left the potential's cell as it was. Where a further search of such a phase's structure and magnetic order ended lower and lowers the hull, that result counts.", "Another order lies about as low in the rougher runs, and the net moment is small, so the kind of order isn't decided."]}, "run_times": {"relaxation_and_ground_state": ["The learned potential PET-OMat, first guess at the structure, which DFT may not use (14 atoms): 11 s on 4 vCPUs (AMD EPYC).", "r²SCAN single point, 2 runs (14 atoms, spin-polarised): 4.2 min (48 k-points) and 4.8 min (50 k-points) on 4 vCPUs (AMD EPYC).", "r²SCAN single point, 4 runs (14 atoms, 240 k-points, spin-polarised, light settings): 1.7 to 4.2 min each on 16 vCPUs (AMD EPYC), summing to 11 min.", "r²SCAN relaxation, 4 runs (spin-polarised): from 11 s (14 atoms, 80 k-points, 2 steps) to 35 s (28 atoms, 100 k-points, 5 steps) on 16 vCPUs (AMD EPYC), summing to 1.7 min.", "r²SCAN single point, 32 runs: from 9 s (14 atoms, 240 k-points, light settings) to 2.6 min (28 atoms, 120 k-points, spin-polarised, light settings) on 16 vCPUs (AMD EPYC), summing to 23 min.", "r²SCAN single point with band energies (14 atoms, 480 k-points, bands at 324 k-points, spin-polarised): 53 s on 16 vCPUs (AMD EPYC).", "Together these used 10 vCPU-hours."]}}